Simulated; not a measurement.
{"formula": "Cr2AlC", "space_group": "P6_3/mmc", "property": "dilute substitutional solute", "of": {"solute": "O", "on_the_site_of": "C"}, "method": {"name": "r²SCAN supercell, relaxed in a fixed cell and corrected for its strain", "program": "dft", "known_error": "In pure non-magnetic metals, plain r²SCAN missed 22 measured heats of solution by 0.13 eV on average and up to 0.5, 32 changes of volume by 0.6 Å³ and up to 3.8, with transition metals' the worst, and 18 bindings with a vacancy by 0.07 eV and up to 0.2, and all three heats at saturation were 0.3 to 0.7 eV too high; no compound was checked; no magnet was checked in this functional."}, "notes": ["One atom of O took the place of one of C in an antiferromagnetic supercell of 96 atoms that repeats every 9.9 Å, and the atoms were relaxed in the fixed cell.", "No site between the atoms was calculated. Each relaxation kept its starting symmetry, so a lower form with less would have been missed. Zero-point motion and the entropy of vibrations are left out.", "The remaining notes are on the crystal's structure and ground state.", "r²SCAN can give a metal moments that are too large, or that the real one lacks, and can choose the wrong order."], "caution": "The crystal's structure or ground state is in some doubt; see the notes after the results.", "values": {"replaces": "C", "heat_of_solution_from_its_element_eV": -2.29, "chemical_potential_of_the_replaced_atom_for_that_heat_from_its_element_eV": -0.06, "heat_of_solution_at_saturation_eV": 2.92, "change_of_volume_Å3_per_solute_atom": 3.4}, "structure": {"cell": {"a": 2.852, "c": 12.795}, "sites": [["Cr", "4f", "1/3", "2/3", 0.5857], ["Al", "2c", "1/3", "2/3", 0.25], ["C", "2a", 0, 0, 0]], "relaxed_in": "r²SCAN", "starting_structure": "a calculated one from the Materials Project"}, "ground_state": {"method": "r²SCAN", "program": "dft", "energy_above_hull_meV_per_atom": 0, "magnetic_order": "antiferromagnetic"}, "notes_on_the_results": {"notes": ["Its heat of solution on C is −2.29 eV, counted from O₂ molecules, so dissolving it gives off heat. That is for the growth of the host that favours the solute most, with a chemical potential, counted from the element at 0 K, of −0.06 eV for C, in equilibrium with elemental Cr and solid CrAl (structure by analogy). At saturation the heat on C is 2.92 eV, with chemical potentials, counted from the elements at 0 K, of −5.21 eV for O and −0.06 eV for C, in equilibrium with elemental Cr, solid CrAl (structure by analogy) and solid Al₂O₃ from the Materials Project. That heat depends on how stable solid CrAl really is, for which only a predicted structure was used. The higher that is, the less dissolves there. The other elements' sites weren't calculated, and may be cheaper.", "Relaxing moves the nearest atoms: 6 Cr by 0.05 Å outwards on average. By the cell's stress and the host's bulk modulus, each atom of O would swell the crystal by 3.4 Å³, or 30% of a mean atom's volume. The O itself has next to no moment. The cell has a net moment of 1.77 μB.", "The remaining notes are on the crystal's structure and ground state.", "In its magnetic order, a distortion strains the crystal by up to 0.2% and shifts atoms by up to 0.04 Å, which is averaged out in the structure that is given."]}, "run_times": {"this_property": ["Choice of a supercell: 2 s on 16 vCPUs (Intel Xeon).", "r²SCAN single point, 4 runs (spin-polarised): from 21 s (16 atoms, 864 k-points) to 6.6 min (96 atoms, 144 k-points) on 16 vCPUs (AMD EPYC), summing to 7.7 min.", "r²SCAN relaxation in a fixed cell, 2 runs (96 atoms, 16 k-points, spin-polarised): 2.0 min (5 steps) and 2.6 min (6 steps) on 16 vCPUs (AMD EPYC).", "Together these used 3.3 vCPU-hours.", "Its runs, timed or not, include those on the perfect crystal, but not any shared ones behind its elements' energies and its competing phases."]}}